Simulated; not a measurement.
{"formula": "Y3ZrSb4", "space_group": "P2/c", "property": "Bader charges", "method": {"name": "r²SCAN+rVV10, with Bader's analysis of the density", "program": "our DFT code", "known_error": "In our tests on over 100 crystals, our DFT code's and VASP's mean charges of an element differed by 0.01 e in the median, and by about 0.3 e at most, in perchlorates, where our DFT code's match a calculation with all the electrons."}, "notes": ["Sites are numbered by element in the order of the structure's list, and are given only where an element's atoms differ by 0.05 e or more.", "A Bader charge is not an oxidation state: in a salt it's usually smaller, and in an alloy it also counts how the atoms share the space.", "Our own script averages the atoms' charges, and gives any maximum of the density on a bond between two like atoms of a non-metal or metalloid to those atoms.", "Electrons between the atoms, as in an electride, count as an atom's unless the density has a maximum there.", "The values leave out spin–orbit coupling."], "structure": {"cell": {"a": 7.458, "b": 8.597, "c": 7.434, "beta": 109.53}, "sites": [["Y", "2e", 0, 0.1247, 0.25], ["Y", "2e", 0, 0.6253, 0.25], ["Y", "2f", 0.5, 0.3747, 0.25], ["Zr", "2f", 0.5, 0.8761, 0.25], ["Sb", "4g", 0.2553, 0.3691, 0.5056], ["Sb", "4g", 0.2601, 0.1197, 0.9997]], "relaxed_in": "r²SCAN+rVV10", "starting_structure": "a calculated one from the Alexandria database"}, "values": {"mean_charges_e": {"Y": 1.7, "Zr": 1.59, "Sb": -1.67}, "charges_of_unlike_sites_e": {"Sb1": -1.7, "Sb2": -1.64}, "mean_basin_volumes_Å3": {"Y": 16.6, "Zr": 16.8, "Sb": 39.5}}, "ground_state": {"method": "r²SCAN+rVV10", "program": "our DFT code", "energy_above_hull_meV_per_atom": 36, "magnetic_order": "none"}, "run_times": {"this_property": ["Our DFT code, r²SCAN+rVV10 single point with Bader charges (16 atoms, 192 k-points): 56 s on 16 vCPUs (Intel Xeon)."]}}